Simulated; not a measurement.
{"formula": "AuCrS2", "space_group": "R3m", "property": "band gap", "method": {"name": "HSE06, without phonons or spin–orbit coupling, but for the values that name the coupling", "program": "dft", "known_error": "In our tests on 44 magnetic insulators of 3d metals, HSE06 missed the measured gap, mostly an edge of absorption, by 0.7 eV on average, and was usually too wide."}, "notes": ["Whether the gap is direct is judged in the zone of the magnetic cell, which is twice as large as the crystal's primitive cell and folds its bands.", "HSE06 can open a false gap in a magnetic chalcogenide, pnictide or intermetallic compound of V, Cr, Fe, Co or Ni that is really a metal, or make a real gap far too wide: in one of our tests three times the measured one.", "That is with the moments along c, and is only an estimate, since a magnet's band edges may be other states in the two methods.", "The remaining notes are on the crystal's structure and ground state.", "A real form can lie above another if it is made at high pressure or temperature. DFT can also misrank two forms, as r²SCAN puts rutile above anatase, and hcp Co above bcc.", "r²SCAN can choose the wrong magnetic order, or give one to a crystal that really has none."], "values": {"band_gap_eV": 1.75, "gap_type": "indirect", "least_direct_gap_eV": 2.25, "band_gap_with_spin_orbit_eV": 1.64}, "structure": {"cell": {"a": 3.523, "c": 20.224}, "sites": [["Au", "3a", 0, 0, 0], ["Cr", "3a", 0, 0, 0.1577], ["S", "3a", 0, 0, 0.4248], ["S", "3a", 0, 0, 0.886]], "relaxed_in": "r²SCAN", "starting_structure": "a guess, made by putting other elements into another crystal's structure, and relaxing or resizing it with learned potentials"}, "ground_state": {"method": "r²SCAN", "program": "dft", "energy_above_hull_meV_per_atom": 176, "band_gap_eV": 1.13, "band_gap_with_spin_orbit_eV": 1.01, "magnetic_order": "antiferromagnetic"}, "notes_on_the_results": {"notes": ["The gap with spin–orbit coupling is HSE06's, less the 0.11 eV that the coupling takes from the gap in r²SCAN on this structure.", "The remaining notes are on the crystal's structure and ground state.", "The crystal lies 176 meV per atom above another structure of this formula, a measured one (COD 1510099) in space group R-3m."]}, "run_times": {"this_property": ["HSE06 single point with band energies (8 atoms, 64 k-points, bands at 4 k-points, spin-polarised): 34 s on 16 vCPUs (AMD EPYC)."]}}